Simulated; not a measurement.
{"formula": "NiRhZnGa", "space_group": "F-43m", "property": "Bader charges", "method": {"name": "r²SCAN, with Bader's analysis of the density", "program": "our DFT code", "known_error": "In our tests on over 100 crystals, our DFT code's and VASP's mean charges of an element differed by 0.01 e in the median, and by about 0.3 e at most, in perchlorates, where our DFT code's match a calculation with all the electrons."}, "notes": ["A Bader charge is not an oxidation state: in a salt it's usually smaller, and in an alloy it also counts how the atoms share the space.", "Our own script averages the atoms' charges, and gives any maximum of the density on a bond between two like atoms of a non-metal or metalloid to those atoms.", "Electrons between the atoms, as in an electride, count as an atom's unless the density has a maximum there."], "values": {"mean_charges_e": {"Ni": -0.14, "Rh": -0.76, "Zn": 0.41, "Ga": 0.49}, "mean_basin_volumes_Å3": {"Ni": 12.0, "Rh": 16.5, "Zn": 10.6, "Ga": 11.5}}, "structure": {"cell": {"a": 5.87}, "sites": [["Ni", "4a", 0, 0, 0], ["Rh", "4b", 0.5, 0.5, 0.5], ["Zn", "4c", 0.25, 0.25, 0.25], ["Ga", "4d", 0.75, 0.75, 0.75]], "relaxed_in": "r²SCAN", "starting_structure": "a calculated one from the Open Quantum Materials Database"}, "ground_state": {"method": "r²SCAN", "program": "our DFT code", "energy_above_hull_meV_per_atom": 34, "magnetic_order": "none"}, "run_times": {"this_property": ["Our DFT code, r²SCAN single point with Bader charges (4 atoms, 16×16×16 k-mesh): 17 s on 4 vCPUs (Intel Xeon)."]}}